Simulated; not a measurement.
{"formula": "La4Pd3Te8", "space_group": "P-4m2", "property": "plasma frequency and Fermi velocity", "method": {"name": "r²SCAN+rVV10", "program": "The DFT code and BoltzTraP2 26.3.1", "known_error": "In our tests on 28 metals, its plasma frequencies missed the measured ones by 13% in the median and were mostly too high, most of all in the magnets Fe and FeSn, at 1.7 and 2.6 times the measured."}, "notes": ["BoltzTraP2 interpolated the bands from 2310 irreducible k-points. The sums over the Fermi surface are at 300 K, without spin–orbit coupling. The plasma frequency is Drude's, unscreened. All electrons are taken to have one mean free path λ, which isn't calculated. Correlations that make electrons heavier are left out."], "structure": {"cell": {"a": 4.565, "c": 19.488}, "sites": [["La", "2g", 0, 0.5, 0.1245], ["La", "2g", 0, 0.5, 0.6165], ["Pd", "1a", 0, 0, 0], ["Pd", "1b", 0.5, 0.5, 0], ["Pd", "1c", 0.5, 0.5, 0.5], ["Te", "2e", 0, 0, 0.2539], ["Te", "2f", 0.5, 0.5, 0.254], ["Te", "2g", 0, 0.5, 0.4259], ["Te", "2g", 0, 0.5, 0.9184]], "relaxed_in": "r²SCAN+rVV10", "starting_structure": "a calculated one from the Alexandria database"}, "values": {"plasma_frequency_eV": 4.51, "rms_fermi_velocity_1e5_m_per_s": 12.3, "resistivity_times_mean_free_path_1e-16_ohm_m2": 30.2, "lowest_plasma_frequency_eV": 0.24, "highest_plasma_frequency_eV": 5.52, "resistivity_times_mean_free_path_along_best_axis_1e-16_ohm_m2": 20.2, "resistivity_times_mean_free_path_along_worst_axis_1e-16_ohm_m2": null}, "ground_state": {"method": "r²SCAN+rVV10", "program": "dft", "energy_above_hull_meV_per_atom": 63, "magnetic_order": "none"}, "notes_on_the_results": {"notes": ["The plasma frequency is 5.52 eV in the ab plane and 0.24 along c, with a root mean square of 4.51. On their own k-mesh, these sums have 0.14 states per eV and atom at the Fermi level.", "The resistivity times λ is 20.2 × 10⁻¹⁶ Ω m² in the ab plane and 7000 along c, with a harmonic mean of 30.2. A product of over 999 isn't given as a value, since it is only rough, and the k-mesh's noise can make it far too low."]}, "run_times": {"this_property": ["r²SCAN+rVV10 single point with band energies, 13 runs (15 atoms, 128 k-points): from 28 s (bands at 30 k-points) to 4.8 min (bands at 320 k-points) on 16 vCPUs (Intel Xeon), summing to 33 min.", "BoltzTraP2, band interpolation and Boltzmann transport, 6 runs (15 atoms): from 4 s (8 bands, 30 irreducible k-points) to 46 s (8 bands, 2,310 irreducible k-points) on 4 vCPUs (AMD EPYC), summing to 77 s.", "Together these used 8.8 vCPU-hours."]}}